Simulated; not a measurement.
{"formula": "SmAuAl", "space_group": "Pnma", "property": "Mössbauer parameters", "of": {"nucleus": "197Au"}, "method": {"name": "r²SCAN", "program": "our DFT code", "known_error": "Those of linear gold(I) were 11 to 38% too small, and those of square-planar gold(III) up to 1.9 mm/s off, most of all where the measured one is near zero."}, "notes": ["Spin–orbit coupling is left out, which can move the gradients at and beside Au. In our tests it moved some heavy elements' by next to nothing, and Bi's in Bi₂Se₃ by over half.", "Where the asymmetry is near 1, the signs and Vzz's axis say little.", "The line was fitted to shifts from −1.47 to +2.45 mm/s, so one outside that range may be further off.", "The remaining notes are on the crystal's structure and ground state.", "Sm is calculated as trivalent, with its 4f electrons held in the core, so their moment and levels are left out. Its PAW file is pslibrary's, regenerated with an added f projector that was set by agreement with VASP.", "The ground state's values with spin–orbit coupling are our DFT code's without it, plus the changes that VASP finds in r²SCAN, since our DFT code can't add it with our PAW files that hold 4f electrons in the core."], "caution": "The crystal's structure or ground state is in some doubt; see the notes after the results.", "structure": {"cell": {"a": 7.373, "b": 4.51, "c": 7.782}, "sites": [["Sm", "4c", 0.0082, 0.25, 0.1967], ["Au", "4c", 0.2924, 0.25, 0.9067], ["Al", "4c", 0.1728, 0.25, 0.5793]], "relaxed_in": "r²SCAN", "starting_structure": "a calculated one from the Materials Project"}, "values": {"sites": {"Au": {"isomer_shift_mm_per_s": null, "quadrupole_splitting_mm_per_s": 1.11, "Vzz_1e21_V_per_m2": 9.25, "asymmetry": 0.91, "Vzz_axis": "towards a neighbouring Al"}}}, "ground_state": {"method": "r²SCAN", "program": "our DFT code", "energy_above_hull_meV_per_atom": 0, "magnetic_order_without_4f_moments": "none"}, "notes_on_the_results": {"notes": ["The parameters are for atoms at rest. Velocities are for the γ ray of 77.3 keV. The splitting has the sign of eQVzz, for the ground level's tabulated quadrupole moment Q of +547 mb (Stone, IAEA, INDC(NDS)-0833, 2021).", "At Au the isomer shift comes out as +5.00 mm/s.", "By Löwdin's projections in our DFT code, Au's d orbitals hold 9.51 electrons, and dxy + dx²−y² − (dxz + dyz)/2 − dz² is −0.02, with z along the axis of Vzz. These counts move charge from anions to cations, so they compare only between sites with like neighbours, and to about 0.03 electron. A positive imbalance makes Vzz more positive, but uneven p orbitals, which aren't counted, often outweigh it.", "The isomer shift is against a source in Pt, from the density at the nucleus by a straight line that is fitted to the measured shifts of 12 sites. It misses those by nearly a fifth of their range, so the shift isn't given as a value. Any hyperfine field from the 4f moments of Sm is left out.", "The remaining notes are on the crystal's structure and ground state.", "Learned potentials relaxed some other structures of this formula and put them higher, and DFT didn't calculate them, so one may still be lower."]}, "run_times": {"this_property": ["Our DFT code, r²SCAN single point with electric field gradients (12 atoms, 672 k-points): 40 s on 4 vCPUs (Intel Xeon).", "Our DFT code, r²SCAN single point with electric field gradients on a coarser k-mesh as a check (12 atoms, 350 k-points): 71 s on 4 vCPUs (Intel Xeon).", "Our DFT code, r²SCAN single point (12 atoms, 350 k-points): 14 s on 16 vCPUs (AMD EPYC).", "Together these used 11 vCPU-minutes."]}}